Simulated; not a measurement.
{"formula": "ZrO2", "space_group": "Pnma", "property": "Bader charges", "method": {"name": "r²SCAN, with Bader's analysis of the density", "program": "our DFT code", "known_error": "In our tests on over 100 crystals, our DFT code's and VASP's mean charges of an element differed by 0.01 e in the median, and by about 0.3 e at most, in perchlorates, where our DFT code's match a calculation with all the electrons."}, "notes": ["Sites are numbered by element in the order of the structure's list, and are given only where an element's atoms differ by 0.05 e or more.", "A Bader charge is not an oxidation state: in a salt it's usually smaller, and in an alloy it also counts how the atoms share the space.", "Our own script averages the atoms' charges, and gives any maximum of the density on a bond between two like atoms of a non-metal or metalloid to those atoms.", "The remaining notes are on the crystal's structure and ground state.", "The gap in r²SCAN is typically 20 to 30% too narrow, by our tests."], "values": {"mean_charges_e": {"Zr": 2.67, "O": -1.34}, "charges_of_unlike_sites_e": {"O1": -1.37, "O2": -1.31}, "mean_basin_volumes_Å3": {"Zr": 10.1, "O": 12.7}}, "structure": {"cell": {"a": 10.593, "b": 3.491, "c": 3.836}, "sites": [["Zr", "4c", 0.134, 0.25, 0.086], ["O", "4c", 0.2173, 0.25, 0.595], ["O", "4c", 0.4604, 0.25, 0.7077]], "relaxed_in": "r²SCAN", "starting_structure": "a calculated one from the Open Quantum Materials Database"}, "ground_state": {"method": "r²SCAN", "program": "our DFT code", "energy_above_hull_meV_per_atom": 21, "magnetic_order": "none"}, "notes_on_the_results": {"notes": ["The remaining notes are on the crystal's structure and ground state.", "The crystal lies 21 meV per atom above another structure of this formula, a measured one (COD 2300296) in space group P2_1/c."]}, "run_times": {"this_property": ["Our DFT code, r²SCAN single point with Bader charges (12 atoms, 270 k-points): 13 s on 4 vCPUs (AMD EPYC)."]}}